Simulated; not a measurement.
{"formula": "RbGdTe4", "space_group": "P4/nbm", "property": "Bader charges", "method": {"name": "r²SCAN+rVV10, with Bader's analysis of the density", "program": "our DFT code", "known_error": "In our tests on over 100 crystals, our DFT code's and VASP's mean charges of an element differed by 0.01 e in the median, and by about 0.3 e at most, in perchlorates, where our DFT code's match a calculation with all the electrons."}, "notes": ["A Bader charge is not an oxidation state: in a salt it's usually smaller, and in an alloy it also counts how the atoms share the space.", "Our own script averages the atoms' charges, and gives any maximum of the density on a bond between two like atoms of a non-metal or metalloid to those atoms.", "The values leave out spin–orbit coupling.", "The remaining notes are on the crystal's structure and ground state.", "r²SCAN+rVV10 can choose the wrong magnetic order, or give one to a crystal that really has none."], "caution": "The crystal's structure or ground state is in some doubt; see the notes after the results.", "structure": {"origin_choice": 2, "cell": {"a": 6.871, "c": 8.988}, "sites": [["Rb", "2a", 0.25, 0.25, 0], ["Gd", "2b", 0.25, 0.25, 0.5], ["Te", "8m", 0.1061, 0.8939, 0.2949]], "relaxed_in": "r²SCAN+rVV10", "starting_structure": "a measured one from the Crystallography Open Database"}, "values": {"mean_charges_e": {"Rb": 0.79, "Gd": 1.71, "Te": -0.63}, "mean_basin_volumes_Å3": {"Rb": 29.8, "Gd": 18.6, "Te": 40.9}}, "ground_state": {"method": "r²SCAN+rVV10", "program": "our DFT code", "energy_above_hull_meV_per_atom": 0, "magnetic_order": "antiferromagnetic"}, "notes_on_the_results": {"notes": ["The remaining notes are on the crystal's structure and ground state.", "In r²SCAN+rVV10, a gap as narrow as this crystal's is often half the real one, or less."]}, "run_times": {"this_property": ["Our DFT code, r²SCAN+rVV10 single point with Bader charges (24 atoms, 4×4×4 k-mesh, spin-polarised): 81 s on 16 vCPUs (AMD EPYC)."]}}